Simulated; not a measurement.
{"formula": "CeHf3O8", "space_group": "P-1", "property": "orbital make-up of the electronic states", "method": {"name": "r²SCAN, with Löwdin's projections of the states", "program": "our DFT code", "known_error": "In our tests on 61 crystals, our DFT code and VASP agreed within 0.05 eV on a centre and 1 point on a share nine times in ten, but another choice of orbitals often changes a share by 10 to 60% of itself, and typically moves a centre by 0.1 eV, or by 0.3 for an early metal's d and 0.7 for a metal's p."}, "notes": ["Our DFT code projects the states on free atoms' orbitals, made orthogonal by Löwdin's method, and our own script averages over energy, so counts and shares are approximate.", "A shell's centre is the mean energy of the middle 80% of its filled states, over all its element's atoms, and its marks are the means around their 10% and 90% points. Its count includes its share of the bonds, so a formally empty shell has one too.", "What a shell has below the lowest energy that is counted, as in the 2s bands of N, O and F, is left out, so its count can be short.", "Energies are from the valence-band top, and states are counted down to −12 eV. A shell may have gaps between its marks, so its centre is a mean and needn't be a level. Weight in a distant band can pull a mark far out, and the centre too.", "The shares of the highest filled and the lowest empty state are means over any states that are degenerate with them. Those within 0.3 eV can differ, since a flatter band nearby can outweigh that state.", "The rest of the states lies in shells that aren't named, such as most elements' outer s, or in no orbital, as between the atoms. Most metals' empty p shells aren't projected on, so their neighbours' counts and shares take in part of that weight.", "The d shell of Ce is wide enough to take in part of the neighbours' states, so its weight in the filled states can be too high.", "These states are calculated without spin–orbit coupling, which would split Ce 4f and Hf 5d.", "The remaining notes are on the crystal's structure and ground state.", "The gap in r²SCAN is typically 20 to 30% too narrow, by our tests."], "values": {"filled_shells": {"Ce 5d": {"electrons_per_atom": 1.4, "centre_eV": -3.02, "lower_mark_eV": -4.4, "upper_mark_eV": -1.0}, "Ce 4f": {"electrons_per_atom": 0.9, "centre_eV": -1.32, "lower_mark_eV": -3.1, "upper_mark_eV": -0.3}, "Hf 5d": {"electrons_per_atom": 1.6, "centre_eV": -3.13, "lower_mark_eV": -4.3, "upper_mark_eV": -1.3}, "O 2p": {"electrons_per_atom": 4.9, "centre_eV": -2.13, "lower_mark_eV": -4.1, "upper_mark_eV": -0.5}}, "shares_within_0.3_eV_of_the_valence_band_top_percent": {"O 2p": 90, "Ce 4f": 4, "Hf 5d": 2, "Ce 5d": 1, "the rest": 4}, "shares_within_0.3_eV_of_the_conduction_band_bottom_percent": {"Ce 4f": 95, "O 2p": 3, "Hf 5d": 1, "the rest": 1}, "shares_of_the_highest_filled_state_percent": {"O 2p": 94, "Ce 4f": 2, "Hf 5d": 1, "the rest": 2}, "shares_of_the_lowest_empty_state_percent": {"Ce 4f": 97, "O 2p": 1, "Hf 5d": 1}}, "structure": {"cell": {"a": 5.239, "b": 5.429, "c": 10.404, "alpha": 89.47, "beta": 88.98, "gamma": 82.34}, "sites": [["Ce", "2i", 0.2369, 0.2131, 0.2633], ["Hf", "2i", 0.2225, 0.7101, 0.4822], ["Hf", "2i", 0.2289, 0.2222, 0.7698], ["Hf", "2i", 0.2333, 0.7095, 0.9865], ["O", "2i", 0.0119, 0.4838, 0.1216], ["O", "2i", 0.0455, 0.9601, 0.1212], ["O", "2i", 0.0505, 0.465, 0.6238], ["O", "2i", 0.065, 0.9808, 0.6203], ["O", "2i", 0.4281, 0.9067, 0.8629], ["O", "2i", 0.4434, 0.8539, 0.3464], ["O", "2i", 0.4483, 0.3687, 0.4094], ["O", "2i", 0.4683, 0.3985, 0.8906]], "relaxed_in": "r²SCAN", "starting_structure": "an ordered model of a disordered alloy, made by putting other elements into a structure from the Materials Project or the Crystallography Open Database and relaxing it with the learned potential PET-OMat"}, "ground_state": {"method": "r²SCAN", "program": "our DFT code", "energy_above_hull_meV_per_atom": 62, "magnetic_order": "none"}, "run_times": {"this_property": ["Our DFT code, r²SCAN single point with density of states (24 atoms, 75 k-points, 726-point k-mesh for the density of states): 85 s on 16 vCPUs (AMD EPYC)."]}}